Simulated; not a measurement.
{"material": "amorphous Lu₀.₇Mg₀.₃O₁.₃₅ on 4H-SiC", "family": "amorphous insulators on GaN and silicon carbide", "design": {"channel": "4H-SiC", "host": "Lu", "guest": "Mg", "share": 0.3, "nitrogen": 0}, "what": "one cell of amorphous Lu₀.₇Mg₀.₃O₁.₃₅", "formula": "Lu32Mg14O62", "method": "Quenched from the melt with the learned potential PET-MAD, which also gave the vibrations, and relaxed with its cell in r²SCAN (our DFT code). The gap with vibrations is from one snapshot, so its difference from the gap at rest is noisy. A gap is at Γ. It passes over one filled level for every 20 anions, and up to as many empty ones that are spread over fewer than ten atoms. The optical permittivity is from r²SCAN in VASP.", "check_against_measurements": {"summary": "Barriers for holes were compared with 18 photoemission values from three groups, mostly of simple oxides on GaN. A change of insulator within one group's values was 0.63 eV off, against 1.03 eV for predicting no change, but among the metal oxides alone it was hardly better than predicting no change. Barriers for electrons failed the same check (1.6 eV off, no better than no change), and oxynitrides, the interface's own dipole and the other properties are unchecked.", "properties": {"barrier for holes": {"bar": "missed, with an error in a change of 0.63 eV, where 0.5 was allowed and predicting no change gives 1.03", "least_change_taken_as_resolved": "0.65 eV"}}, "failed": {"barrier for electrons": "an error in a change of 1.63 eV, against a bar of 0.50 and 1.60 for predicting no change"}}, "known_limit": "Against 12 measured cases on GaN and SiC, ten of this method's conduction edges were within about 0.8 eV, as often high as low. MgO's was about 3 eV too low, and that of an oxide of Al and Ti 1.5 eV too high. So a change in the barrier for electrons between insulators was no better than predicting none.", "caveats": ["By our own rule, a cell is partly crystallised if its cations' strongest Bragg peak is over half a perfect crystal's. Glassy ones have 0.15 to 0.4 of it, and some lie between.", "The hybrid's gaps of these glasses can miss those of real films by about 2 eV either way. Silica's is 9.9 eV against a measured 8.9 (Afanas'ev and Stesmans, 2000), and MgO's barriers on GaN are 2.3 eV for holes and 0.1 for electrons, against a measured 1.2 and 2.8 (Supardan and colleagues, 2019)."], "quench_ps": 13.8, "partly_crystallised": false, "density_g_cm3": 8.03, "optical_permittivity_zz": 3.579, "gap_ev": {"r2scan": 3.657, "hse06": 4.727, "dielectric_dependent_pbe0": 5.732, "dielectric_dependent_pbe0_with_vibrations": 5.623}, "cations": {"Lu": {"anions_around": 6.031, "median_bond_angstrom": 2.231}, "Mg": {"anions_around": 4.429, "median_bond_angstrom": 2.014}}, "largest_force_left_ev_angstrom": 0.012, "structure_from_learned_potential": {"lattice_angstrom": [[11.29, 0.0, 0.0], [0.0, 11.29, 0.0], [0.0, 0.0, 11.29]], "sites_fractional": [["O", 0.4845, 0.3575, 0.7902], ["Lu", 0.2369, 0.1513, 0.2731], ["O", 0.998, 0.0051, 0.9358], ["O", 0.5474, 0.9873, 0.6693], ["Lu", 0.5459, 0.5328, 0.3498], ["Lu", 0.7584, 0.7817, 0.3173], ["O", 0.0127, 0.8105, 0.6376], ["Mg", 0.5074, 0.1695, 0.2343], ["Lu", 0.59, 0.0546, 0.4902], ["O", 0.5824, 0.7201, 0.252], ["O", 0.5206, 0.8987, 0.0628], ["Mg", 0.7736, 0.62, 0.0391], ["Lu", 0.7578, 0.3088, 0.1116], ["Mg", 0.4081, 0.0343, 0.0119], ["O", 0.7896, 0.9246, 0.1824], ["O", 0.5995, 0.1791, 0.0974], ["Lu", 0.0956, 0.9516, 0.779], ["Lu", 0.1345, 0.1567, 0.0003], ["O", 0.0982, 0.773, 0.1045], ["O", 0.8612, 0.6503, 0.4265], ["O", 0.6643, 0.404, 0.2546], ["O", 0.9296, 0.5682, 0.6577], ["O", 0.6581, 0.5062, 0.7329], ["O", 0.5065, 0.7435, 0.771], ["O", 0.2499, 0.2272, 0.694], ["Lu", 0.0378, 0.6616, 0.5056], ["Mg", 0.0621, 0.9428, 0.3356], ["O", 0.1225, 0.3345, 0.8936], ["O", 0.7536, 0.1507, 0.4653], ["O", 0.3203, 0.5441, 0.7679], ["O", 0.3282, 0.7977, 0.1962], ["O", 0.1233, 0.7732, 0.8402], ["O", 0.14, 0.7878, 0.3905], ["Lu", 0.668, 0.8107, 0.8698], ["Lu", 0.3109, 0.7509, 0.7792], ["Lu", 0.0537, 0.446, 0.7324], ["Mg", 0.3165, 0.55, 0.5875], ["O", 0.0777, 0.5564, 0.3465], ["O", 0.8554, 0.685, 0.1766], ["O", 0.3806, 0.5594, 0.2385], ["Lu", 0.5152, 0.2785, 0.9629], ["O", 0.1858, 0.0384, 0.4282], ["Lu", 0.2629, 0.8772, 0.5041], ["Mg", 0.921, 0.5631, 0.2761], ["O", 0.6029, 0.04, 0.2987], ["O", 0.0176, 0.0632, 0.6412], ["O", 0.3762, 0.0557, 0.1893], ["O", 0.7634, 0.7628, 0.7004], ["Lu", 0.6529, 0.0929, 0.7939], ["Lu", 0.2961, 0.3551, 0.8275], ["O", 0.6857, 0.8838, 0.4816], ["Mg", 0.9864, 0.2155, 0.201], ["Lu", 0.3871, 0.0912, 0.7025], ["Lu", 0.4638, 0.6831, 0.0979], ["O", 0.3372, 0.7222, 0.5859], ["O", 0.2698, 0.9407, 0.6891], ["Lu", 0.7509, 0.593, 0.5812], ["Lu", 0.8646, 0.1878, 0.6194], ["O", 0.4371, 0.9161, 0.4525], ["Lu", 0.5083, 0.5557, 0.843], ["O", 0.4351, 0.4552, 0.5], ["O", 0.7284, 0.988, 0.9357], ["Lu", 0.5356, 0.7984, 0.5829], ["Mg", 0.7898, 0.0415, 0.3209], ["O", 0.4538, 0.4642, 0.0086], ["O", 0.1502, 0.2803, 0.1543], ["O", 0.2454, 0.001, 0.9527], ["Lu", 0.1336, 0.1744, 0.5497], ["Lu", 0.8522, 0.9029, 0.5814], ["O", 0.6152, 0.6565, 0.9739], ["O", 0.1669, 0.5287, 0.0967], ["Lu", 0.1979, 0.6649, 0.2412], ["O", 0.8232, 0.1855, 0.2399], ["O", 0.3944, 0.2889, 0.2697], ["O", 0.7185, 0.2379, 0.9219], ["Lu", 0.8009, 0.3213, 0.3768], ["Lu", 0.774, 0.3826, 0.8207], ["Mg", 0.1481, 0.6529, 0.9723], ["Lu", 0.4719, 0.8988, 0.26], ["Lu", 0.3135, 0.4054, 0.1353], ["Lu", 0.0174, 0.4193, 0.0325], ["O", 0.3213, 0.7158, 0.9679], ["O", 0.2106, 0.2834, 0.4165], ["O", 0.9771, 0.2865, 0.4857], ["Mg", 0.2414, 0.8591, 0.0545], ["Lu", 0.9441, 0.7051, 0.7874], ["O", 0.8407, 0.7526, 0.9397], ["O", 0.9028, 0.9245, 0.3951], ["Lu", 0.9282, 0.8567, 0.07], ["O", 0.9449, 0.2321, 0.0306], ["O", 0.4752, 0.1125, 0.8675], ["O", 0.4666, 0.198, 0.545], ["O", 0.0802, 0.0595, 0.1999], ["Lu", 0.5684, 0.3613, 0.6149], ["Mg", 0.096, 0.4077, 0.4281], ["O", 0.1483, 0.5044, 0.5721], ["O", 0.6964, 0.2489, 0.6915], ["O", 0.7028, 0.4276, 0.4978], ["Mg", 0.6596, 0.0062, 0.0966], ["O", 0.803, 0.0307, 0.7068], ["O", 0.5973, 0.6513, 0.49], ["Mg", 0.3747, 0.3093, 0.4398], ["Mg", 0.8622, 0.111, 0.9345], ["O", 0.0262, 0.5558, 0.8849], ["O", 0.9257, 0.3161, 0.7442], ["O", 0.8165, 0.4578, 0.9946], ["O", 0.3292, 0.2556, 0.9919], ["O", 0.9203, 0.3958, 0.2253]]}, "structure_after_r2scan": {"lattice_angstrom": [[11.476, -0.119, -0.152], [-0.119, 11.115, -0.23], [-0.152, -0.23, 11.245]], "sites_fractional": [["O", 0.4791, 0.3591, 0.7836], ["Lu", 0.2253, 0.1339, 0.2684], ["O", 0.0115, 0.9848, 0.9293], ["O", 0.5543, 0.9995, 0.6646], ["Lu", 0.5489, 0.5285, 0.35], ["Lu", 0.7589, 0.7703, 0.3267], ["O", 0.003, 0.8164, 0.6444], ["Mg", 0.4905, 0.1609, 0.2283], ["Lu", 0.5934, 0.062, 0.4851], ["O", 0.5824, 0.7093, 0.2462], ["O", 0.5352, 0.9035, 0.0558], ["Mg", 0.7741, 0.6245, 0.0463], ["Lu", 0.7529, 0.3087, 0.1062], ["Mg", 0.4156, 0.0309, 0.0039], ["O", 0.7823, 0.9126, 0.1922], ["O", 0.583, 0.1858, 0.0967], ["Lu", 0.1063, 0.9437, 0.7692], ["Lu", 0.1427, 0.1612, 0.9742], ["O", 0.1066, 0.7734, 0.1075], ["O", 0.8625, 0.635, 0.4254], ["O", 0.6707, 0.4109, 0.2471], ["O", 0.9267, 0.5745, 0.6603], ["O", 0.6538, 0.5141, 0.7272], ["O", 0.5148, 0.756, 0.7861], ["O", 0.2534, 0.2332, 0.6896], ["Lu", 0.0347, 0.6643, 0.509], ["Mg", 0.0618, 0.9326, 0.3576], ["O", 0.123, 0.34, 0.8831], ["O", 0.766, 0.1485, 0.465], ["O", 0.3249, 0.5555, 0.765], ["O", 0.3357, 0.786, 0.2071], ["O", 0.132, 0.7628, 0.8253], ["O", 0.1452, 0.7824, 0.401], ["Lu", 0.6491, 0.8247, 0.9183], ["Lu", 0.3195, 0.7615, 0.7847], ["Lu", 0.0495, 0.4543, 0.7299], ["Mg", 0.3173, 0.5557, 0.5848], ["O", 0.0768, 0.5542, 0.3451], ["O", 0.8675, 0.6859, 0.1832], ["O", 0.3758, 0.545, 0.2422], ["Lu", 0.5049, 0.2865, 0.963], ["O", 0.1941, 0.0342, 0.4331], ["Lu", 0.2862, 0.8734, 0.4974], ["Mg", 0.9217, 0.5537, 0.2733], ["O", 0.5981, 0.048, 0.2938], ["O", 0.0173, 0.0682, 0.6404], ["O", 0.3623, 0.0352, 0.1789], ["O", 0.7589, 0.7688, 0.6859], ["Lu", 0.654, 0.1056, 0.8016], ["Lu", 0.296, 0.3713, 0.8266], ["O", 0.6921, 0.8959, 0.4775], ["Mg", 0.9763, 0.1951, 0.1819], ["Lu", 0.3923, 0.1007, 0.6957], ["Lu", 0.451, 0.6537, 0.1007], ["O", 0.3587, 0.7267, 0.5897], ["O", 0.2771, 0.9447, 0.682], ["Lu", 0.7535, 0.5914, 0.5784], ["Lu", 0.8681, 0.197, 0.6267], ["O", 0.4547, 0.9133, 0.4459], ["Lu", 0.5102, 0.563, 0.8376], ["O", 0.434, 0.4584, 0.4991], ["O", 0.7287, 0.0085, 0.95], ["Lu", 0.5572, 0.8042, 0.5936], ["Mg", 0.8, 0.0316, 0.3296], ["O", 0.4283, 0.4708, 0.0001], ["O", 0.1449, 0.2567, 0.1437], ["O", 0.251, 0.995, 0.9432], ["Lu", 0.1339, 0.1756, 0.5494], ["Lu", 0.8507, 0.9134, 0.5939], ["O", 0.6114, 0.6459, 0.986], ["O", 0.163, 0.5229, 0.0942], ["Lu", 0.1955, 0.661, 0.2428], ["O", 0.8102, 0.1703, 0.2251], ["O", 0.38, 0.2777, 0.2663], ["O", 0.6873, 0.2711, 0.9214], ["Lu", 0.802, 0.3162, 0.3732], ["Lu", 0.7677, 0.3983, 0.8226], ["Mg", 0.1522, 0.6567, 0.9697], ["Lu", 0.4884, 0.8861, 0.2548], ["Lu", 0.2989, 0.3929, 0.1349], ["Lu", 0.0108, 0.4154, 0.0223], ["O", 0.3235, 0.7215, 0.9724], ["O", 0.2014, 0.2799, 0.4091], ["O", 0.9762, 0.2964, 0.4972], ["Mg", 0.2515, 0.869, 0.0717], ["Lu", 0.9373, 0.7149, 0.7964], ["O", 0.8329, 0.7618, 0.9501], ["O", 0.9057, 0.9097, 0.4066], ["Lu", 0.9368, 0.8593, 0.0918], ["O", 0.943, 0.2209, 0.0099], ["O", 0.4752, 0.1141, 0.8649], ["O", 0.4629, 0.1996, 0.5357], ["O", 0.0558, 0.0352, 0.2152], ["Lu", 0.5641, 0.3615, 0.6112], ["Mg", 0.0931, 0.4074, 0.427], ["O", 0.1471, 0.5129, 0.5733], ["O", 0.6946, 0.2516, 0.6861], ["O", 0.693, 0.4213, 0.4887], ["Mg", 0.6735, 0.0304, 0.117], ["O", 0.8176, 0.048, 0.7354], ["O", 0.6122, 0.6603, 0.4796], ["Mg", 0.3658, 0.3089, 0.4357], ["Mg", 0.8789, 0.0816, 0.9077], ["O", 0.0186, 0.5615, 0.8881], ["O", 0.9178, 0.3306, 0.7551], ["O", 0.8228, 0.4625, 0.0017], ["O", 0.3191, 0.2552, 0.9826], ["O", 0.9215, 0.38, 0.2245]]}, "run_times": ["r²SCAN and HSE06 on the channel's crystal in our DFT code (8 atoms): 8 s on 16 vCPUs (Intel Xeon).", "melt, quench and vibrations of the glass with PET-MAD, 6 runs (108 atoms): 1,909 to 2,036 s each on 4 vCPUs (AMD EPYC).", "r²SCAN relaxation of the glass in our DFT code, 6 runs (108 atoms): 130 to 658 s each on 16 vCPUs (AMD EPYC, Intel Xeon).", "levels of the glass in our DFT code, once with HSE06 and twice with dielectric-dependent PBE0, 6 runs (108 atoms): 650 to 868 s each on 16 vCPUs (AMD EPYC, Intel Xeon).", "melt and quench of the insulator on the channel with PET-MAD, 10 runs (281 atoms): 825 to 1,439 s each on 16 vCPUs (AMD EPYC, Intel Xeon).", "r²SCAN relaxation of the stack in our DFT code, 10 runs (377 atoms): 277 to 1,169 s each on 16 vCPUs (Intel Xeon)."]}